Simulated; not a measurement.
{"formula": "La8Rh3IrAu4", "space_group": "R-3m", "property": "Mössbauer parameters", "of": {"nucleus": "197Au"}, "method": {"name": "r²SCAN", "program": "dft", "known_error": "Those of linear gold(I) were 11 to 38% too small, and those of square-planar gold(III) up to 1.9 mm/s off, most of all where the measured one is near zero."}, "notes": ["Spin–orbit coupling is left out, which can move the gradients at and beside Ir and Au. In our tests it moved some heavy elements' by next to nothing, and Bi's in Bi₂Se₃ by over half.", "The line was fitted to shifts from −1.47 to +2.45 mm/s, so one outside that range may be further off."], "caution": "Some of these results are doubtful; see the notes after them.", "structure": {"cell": {"a": 8.424, "c": 21.677}, "sites": [["La", "6c", 0, 0, 0.2397], ["La", "18h", 0.1661, 0.8339, 0.573], ["Rh", "9d", 0.5, 0, 0.5], ["Ir", "3b", 0, 0, 0.5], ["Au", "3a", 0, 0, 0], ["Au", "9e", 0.5, 0, 0]], "relaxed_in": "r²SCAN", "starting_structure": "a calculated one from the Alexandria database"}, "values": {"sites": {"Au1": {"isomer_shift_mm_per_s": null, "quadrupole_splitting_mm_per_s": 0.2}, "Au2": {"isomer_shift_mm_per_s": null, "quadrupole_splitting_mm_per_s": 0.11}}}, "ground_state": {"method": "r²SCAN", "program": "dft", "energy_above_hull_meV_per_atom": 39, "magnetic_order": "none"}, "notes_on_the_results": {"notes": ["The parameters are for atoms at rest. Velocities are for the γ ray of 77.3 keV. The splitting has the sign of eQVzz, for the ground level's tabulated quadrupole moment Q of +547 mb (Stone, IAEA, INDC(NDS)-0833, 2021). A site's number counts its element's sites in the structure's order.", "At Au1 the isomer shift comes out as +8.99 mm/s.", "At Au1, a coarser mesh of k-points changes the quadrupole splitting by 0.06 mm/s.", "So its gradient, in 10²¹ V/m², isn't given as a value: Vzz = +1.89 along c and η = 0.", "At Au2 the isomer shift comes out as +8.96 mm/s.", "At Au2, a coarser mesh of k-points changes the quadrupole splitting by 0.04 mm/s.", "So its gradient, in 10²¹ V/m², isn't given as a value: Vzz = +1.07 at 45° to its shortest bond (to La) and η = 0.25.", "By Löwdin's projections in the DFT code, Au1's d orbitals hold 9.66 electrons, and dxy + dx²−y² − (dxz + dyz)/2 − dz² is +0.02, with z along the axis of Vzz; Au2's d orbitals hold 9.65 electrons, and dxy + dx²−y² − (dxz + dyz)/2 − dz² is +0.03, with z along the axis of Vzz. These counts move charge from anions to cations, so they compare only between sites with like neighbours, and to about 0.03 electron. A positive imbalance makes Vzz more positive, but uneven p orbitals, which aren't counted, often outweigh it.", "The isomer shift is against a source in Pt, from the density at the nucleus by a straight line that is fitted to the measured shifts of 12 sites. It misses those by nearly a fifth of their range, so the shift isn't given as a value."]}, "run_times": {"this_property": ["r²SCAN single point with electric field gradients (16 atoms, 432 k-points): 1.9 min on 4 vCPUs (Intel Xeon).", "r²SCAN single point with electric field gradients on a coarser k-mesh as a check (16 atoms, 6×6×6 k-mesh): 2.5 min on 4 vCPUs (Intel Xeon).", "r²SCAN single point (16 atoms, 8×8×8 k-mesh): 61 s on 16 vCPUs (Intel Xeon).", "Together these used 34 vCPU-minutes."]}}